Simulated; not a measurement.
{"material": "amorphous SiO₂/largely crystalline HfO₂ with an oxide layer of 75% Sm and 25% Ta", "family": "dipole layers between amorphous silica and largely crystalline hafnia", "design": {"dopant": "Sm", "codopant": "Ta", "share": 25}, "added_cations_1e14_per_cm2": {"Sm": 5.44, "Ta": 1.81}, "method": "Learned potentials made this structure. NEP89 quenched the two films, and PET-MAD relaxed them, and then, with every mass set to 25 u, melted the middle of the stack at 5000 K, held it at 3200 K for 4.5 ps, cooled it to 1400 K in 9 ps and then to 100 K, and relaxed it. r²SCAN in our DFT code at 500 eV (PAW, Γ point, dipole correction) then relaxed it for up to 12 steps, towards 0.12 eV/Å. Atoms tagged 0 stayed where the potentials put them, and those tagged 2 moved as one body. The undoped stacks' and crystalline oxides' values were calculated beforehand in our DFT code, with the same PAW files. A threshold shift is the vacuum step of a blank, which is the same stack with a layer of HfO₂, less this stack's. The learned potential is poor for open 4f shells, so it melted Y in place of Sm, and only the DFT relaxation tells the two apart. There Sm is trivalent, with its 4f electrons held in the core, so their levels are left out of the gap.", "check_against_measurements": "This method missed its check: for six elements, differences between mean shifts were 0.32 V off, where 0.25 was allowed and predicting no change gives 0.44. That supports a large change's direction, and not its size. The other quantities are unchecked. No measured shift was compared for Sm.", "limits": "There is no silicon channel, gate metal or fixed charge, and the layer was put at the interface by hand. The potentials have no explicit long-range electrostatics. PET-MAD's energies favour large dipoles more than r²SCAN's do, so it probably exaggerates differences between layers. The slab's free faces can set its gap. The melt's height is fixed by an assumed volume for each oxide, which the added thickness mostly repeats.", "note": "This is one small glass. Its step scatters from glass to glass by 0.6 to 1.2 V, depending on the layer, so only the mean of many is a prediction. A state's shares are as our DFT code divides it among the atoms, and another division would give other shares.", "caution": "Some of these results are doubtful; see the notes after them.", "zero_of_the_shifts": "The blank only adds HfO₂ to HfO₂, which should shift nothing, yet its vacuum step lies 0.26 ± 0.05 V from that of the stack with no layer, for an unknown cause. So the zero of these shifts is unsure by about that much, and those from the blank were mostly more negative than the measured ones.", "threshold_shift_of_all_cells_V": {"mean": -0.351, "standard_error": 0.07, "cells": 128, "mean_from_the_stack_with_no_layer": -0.087}, "r2SCAN": {"vacuum_step_hafnia_less_silica_eV": -2.354, "slab_gap_eV": 3.508, "highest_filled_state_shares": {"O": 0.95, "Si": 0.02, "Hf": 0.0, "Sm": 0.03, "Ta": 0.0}, "lowest_empty_state_shares": {"O": 0.4, "Si": 0.0, "Hf": 0.6, "Sm": 0.0, "Ta": 0.0}, "threshold_shift_V": 0.988, "largest_force_left_eV_per_angstrom": 0.371, "dopants": {"Sm": {"effective_coordination_number": 4.92, "oxygen_bond_angstrom": 2.296, "share_of_its_oxygens_on_Si": 0.63, "share_of_its_oxygens_on_Hf": 0.37}, "Ta": {"effective_coordination_number": 4.6, "oxygen_bond_angstrom": 1.918, "share_of_its_oxygens_on_Si": 0.22, "share_of_its_oxygens_on_Hf": 0.56}}, "Si_O_Si_bridges": 38, "oxygens_on_one_Si": 20, "O_O_bonds": 0}, "structure_from_the_learned_potentials": {"cell_angstrom": [10.5, 10.5, 30.0], "elements": "O O O O O Si Si O Si Si Si Si O O O O O O Si O O O Si O Si Si O Si Si O O O O O O Si O O O O Si O O O O Si Si Si O O O Si Si Si O O O O O O O Si O O O Si O O Si Si O O Hf O O O Hf Hf O O O O Hf O O Hf O O Hf O Hf O O O Hf O O O O O Hf Hf O O O O O O O Hf O O O O O O O Hf Hf Hf Hf O O O O O Hf O O Hf Hf O O Hf Hf O O Hf Hf O Hf Hf O O Sm O Sm O Sm Ta O O Sm O O O O O Sm O O O O Sm Ta O", "tags": "0001110111010010110000111011001110100011000101001010110000100111100011111221121121211121112222111222211222222112111211222111222222121121121112211111111111111111111111", "positions_angstrom": [[0.65, 7.372, 8.889], [7.923, 1.244, 9.118], [8.606, 9.774, 6.105], [0.117, 3.85, 12.508], [2.214, 0.018, 11.869], [7.42, 7.062, 10.262], [7.054, 9.508, 6.547], [6.022, 7.55, 10.828], [7.996, 2.861, 9.478], [8.38, 9.861, 17.348], [3.577, 5.791, 7.48], [1.719, 9.675, 13.23], [9.646, 9.429, 8.412], [1.666, 3.479, 5.553], [8.717, 8.09, 10.348], [0.365, 2.667, 7.651], [8.048, 5.875, 11.21], [2.864, 5.834, 11.556], [6.63, 6.561, 7.283], [2.725, 1.775, 7.174], [2.504, 6.864, 6.88], [7.392, 6.573, 8.727], [9.686, 3.826, 13.887], [0.254, 4.588, 14.825], [5.433, 3.429, 11.37], [6.426, 0.661, 8.855], [5.793, 0.38, 10.308], [8.666, 6.33, 12.628], [10.016, 9.482, 6.844], [9.395, 3.806, 5.78], [9.262, 3.344, 10.334], [5.625, 4.696, 12.326], [4.855, 9.746, 12.461], [0.58, 0.2, 6.661], [5.376, 2.023, 12.239], [1.262, 1.297, 7.664], [8.175, 3.65, 8.093], [7.003, 2.709, 5.854], [6.637, 3.26, 10.263], [4.046, 3.639, 10.521], [0.353, 3.848, 6.504], [1.536, 0.612, 9.093], [5.041, 6.431, 7.571], [0.311, 1.546, 11.161], [3.737, 4.37, 6.734], [3.557, 6.478, 15.769], [5.783, 1.675, 6.163], [3.136, 2.977, 6.169], [8.513, 4.969, 13.569], [4.432, 2.27, 5.436], [2.336, 10.468, 14.552], [7.929, 3.869, 6.506], [2.844, 4.723, 10.364], [1.162, 0.276, 10.658], [6.676, 9.743, 8.12], [6.801, 7.912, 6.378], [5.627, 1.62, 7.797], [6.175, 0.134, 5.721], [3.596, 7.596, 16.92], [0.434, 5.36, 7.121], [0.163, 8.031, 6.428], [10.101, 8.454, 9.592], [0.411, 9.344, 10.648], [7.64, 7.348, 13.422], [0.134, 9.726, 13.453], [0.928, 6.899, 7.334], [2.892, 5.455, 8.911], [7.207, 5.324, 6.396], [5.8, 0.435, 11.966], [0.179, 3.141, 11.04], [1.438, 3.872, 10.346], [2.312, 8.165, 13.103], [1.742, 3.982, 16.162], [1.556, 0.091, 22.551], [10.3, 8.196, 24.561], [6.745, 6.471, 20.927], [6.644, 7.664, 19.193], [3.303, 1.508, 23.035], [1.632, 1.217, 18.955], [7.006, 9.209, 20.502], [6.805, 0.138, 24.506], [3.338, 3.813, 20.601], [10.301, 6.756, 23.038], [6.769, 3.953, 20.638], [3.843, 4.97, 16.501], [8.594, 5.092, 20.382], [5.052, 7.871, 22.748], [3.286, 6.447, 20.792], [1.403, 10.479, 20.453], [5.0, 0.918, 14.938], [5.053, 9.344, 24.136], [8.564, 5.342, 22.552], [3.302, 0.138, 24.508], [8.549, 7.868, 22.75], [3.305, 2.378, 19.071], [3.317, 0.91, 20.854], [2.642, 3.032, 14.56], [6.799, 8.197, 24.564], [5.052, 2.622, 22.744], [6.804, 5.387, 24.507], [5.053, 4.093, 24.135], [1.599, 5.051, 20.329], [10.232, 1.238, 20.846], [10.305, 5.387, 24.512], [3.303, 5.389, 24.509], [3.303, 8.198, 24.562], [8.564, 0.091, 22.552], [1.555, 5.341, 22.552], [10.305, 0.136, 24.509], [10.421, 7.724, 19.174], [10.389, 4.036, 20.432], [8.553, 2.619, 22.749], [1.448, 6.423, 18.76], [8.412, 0.674, 18.512], [3.323, 2.171, 16.971], [1.552, 7.869, 22.751], [8.548, 6.714, 19.053], [3.296, 7.489, 18.877], [3.301, 6.758, 23.037], [6.8, 6.758, 23.038], [1.553, 9.343, 24.137], [5.096, 1.214, 18.995], [5.73, 3.558, 14.943], [6.624, 5.55, 16.454], [5.057, 0.095, 22.551], [10.305, 2.946, 24.559], [8.553, 9.342, 24.137], [6.801, 2.948, 24.561], [1.556, 2.619, 22.748], [1.555, 4.093, 24.136], [8.596, 10.458, 20.499], [3.305, 2.947, 24.561], [8.453, 3.681, 18.851], [5.055, 5.047, 20.455], [6.802, 1.509, 23.036], [10.372, 6.512, 20.89], [0.405, 2.704, 16.63], [8.556, 4.093, 24.136], [5.221, 10.432, 20.468], [6.918, 1.258, 20.855], [6.828, 2.51, 19.112], [10.304, 1.506, 23.035], [5.054, 5.344, 22.55], [5.122, 3.716, 18.703], [1.429, 6.055, 13.254], [2.042, 6.094, 15.364], [10.383, 2.588, 18.64], [4.696, 8.802, 19.518], [4.38, 7.715, 12.238], [3.31, 1.421, 15.224], [6.748, 2.53, 17.058], [9.716, 9.009, 17.742], [8.633, 9.359, 13.698], [7.21, 0.293, 12.852], [8.239, 10.329, 15.792], [10.14, 9.206, 20.524], [1.869, 8.861, 19.387], [10.119, 6.94, 12.671], [6.344, 5.522, 14.123], [5.116, 6.34, 18.879], [4.488, 6.727, 14.444], [1.874, 3.873, 18.515], [7.11, 8.942, 17.744], [7.053, 1.672, 14.905], [5.608, 4.101, 16.732], [8.906, 2.515, 14.243]]}, "structure_after_r2SCAN": {"cell_angstrom": [10.5, 10.5, 30.0], "elements": "O O O O O Si Si O Si Si Si Si O O O O O O Si O O O Si O Si Si O Si Si O O O O O O Si O O O O Si O O O O Si Si Si O O O Si Si Si O O O O O O O Si O O O Si O O Si Si O O Hf O O O Hf Hf O O O O Hf O O Hf O O Hf O Hf O O O Hf O O O O O Hf Hf O O O O O O O Hf O O O O O O O Hf Hf Hf Hf O O O O O Hf O O Hf Hf O O Hf Hf O O Hf Hf O Hf Hf O O Sm O Sm O Sm Ta O O Sm O O O O O Sm O O O O Sm Ta O", "tags": "0001110111010010110000111011001110100011000101001010110000100111100011111221121121211121112222111222211222222112111211222111222222121121121112211111111111111111111111", "positions_angstrom": [[0.65, 7.372, 8.889], [7.923, 1.244, 9.118], [8.606, 9.774, 6.105], [0.155, 3.889, 12.489], [2.362, 0.002, 11.739], [7.475, 7.072, 10.234], [7.054, 9.508, 6.547], [6.1, 7.639, 10.732], [7.989, 2.852, 9.473], [8.596, 9.303, 17.294], [3.577, 5.791, 7.48], [1.968, 9.77, 13.185], [9.646, 9.429, 8.412], [1.666, 3.479, 5.553], [8.774, 8.084, 10.385], [0.365, 2.667, 7.651], [8.065, 5.846, 11.162], [2.876, 5.774, 11.559], [6.63, 6.561, 7.283], [2.725, 1.775, 7.174], [2.504, 6.864, 6.88], [7.392, 6.573, 8.727], [9.742, 3.794, 13.867], [0.244, 4.565, 14.862], [5.39, 3.335, 11.335], [6.426, 0.661, 8.855], [5.774, 0.381, 10.288], [8.521, 6.264, 12.644], [10.016, 9.482, 6.844], [9.395, 3.806, 5.78], [9.249, 3.294, 10.364], [5.595, 4.582, 12.314], [4.924, 9.707, 12.469], [0.58, 0.2, 6.661], [5.32, 1.941, 12.246], [1.262, 1.297, 7.664], [8.175, 3.65, 8.093], [7.003, 2.709, 5.854], [6.614, 3.21, 10.257], [4.01, 3.574, 10.494], [0.353, 3.848, 6.504], [1.536, 0.612, 9.093], [5.041, 6.431, 7.571], [0.377, 1.55, 11.22], [3.737, 4.37, 6.734], [3.632, 6.282, 15.851], [5.783, 1.675, 6.163], [3.136, 2.977, 6.169], [8.536, 4.896, 13.547], [4.432, 2.27, 5.436], [2.687, 10.694, 14.353], [7.929, 3.869, 6.506], [2.834, 4.691, 10.345], [1.202, 0.287, 10.651], [6.676, 9.743, 8.12], [6.801, 7.912, 6.378], [5.627, 1.62, 7.797], [6.175, 0.134, 5.721], [3.769, 7.374, 17.01], [0.434, 5.36, 7.121], [0.163, 8.031, 6.428], [10.132, 8.473, 9.586], [0.392, 9.376, 10.676], [7.382, 7.178, 13.374], [0.393, 9.822, 13.478], [0.928, 6.899, 7.334], [2.892, 5.455, 8.911], [7.207, 5.324, 6.396], [5.854, 0.378, 11.932], [0.189, 3.135, 11.033], [1.411, 3.873, 10.295], [2.463, 8.215, 13.133], [1.809, 3.864, 16.032], [1.775, -0.522, 22.525], [10.519, 7.583, 24.535], [6.95, 5.901, 20.892], [6.858, 7.111, 19.147], [3.522, 0.895, 23.008], [1.885, 0.607, 18.866], [7.243, 8.656, 20.429], [7.024, -0.475, 24.48], [3.534, 3.214, 20.634], [10.52, 6.143, 23.011], [6.956, 3.383, 20.639], [3.874, 4.771, 16.581], [8.791, 4.528, 20.348], [5.271, 7.258, 22.721], [3.497, 5.852, 20.795], [1.618, 9.929, 20.419], [5.324, 0.443, 14.93], [5.272, 8.731, 24.11], [8.783, 4.729, 22.526], [3.522, -0.475, 24.481], [8.768, 7.255, 22.724], [3.493, 1.841, 19.046], [3.528, 0.336, 20.833], [2.756, 3.087, 14.527], [7.018, 7.584, 24.538], [5.271, 2.009, 22.718], [7.023, 4.774, 24.48], [5.272, 3.48, 24.108], [1.794, 4.464, 20.309], [10.459, 0.663, 20.822], [10.524, 4.774, 24.485], [3.522, 4.776, 24.483], [3.522, 7.585, 24.536], [8.783, -0.522, 22.526], [1.774, 4.728, 22.526], [10.524, -0.477, 24.483], [10.635, 7.162, 19.149], [10.569, 3.468, 20.39], [8.772, 2.006, 22.723], [1.666, 5.854, 18.72], [8.586, 0.124, 18.457], [3.728, 1.949, 16.876], [1.771, 7.256, 22.724], [8.756, 6.16, 19.032], [3.498, 6.956, 18.91], [3.52, 6.146, 23.01], [7.019, 6.145, 23.011], [1.772, 8.73, 24.11], [5.299, 0.668, 18.962], [5.418, 3.037, 14.996], [6.674, 4.962, 16.515], [5.276, -0.518, 22.525], [10.524, 2.334, 24.532], [8.772, 8.729, 24.11], [7.02, 2.335, 24.534], [1.774, 2.006, 22.721], [1.774, 3.48, 24.11], [8.819, 9.906, 20.455], [3.524, 2.334, 24.535], [8.61, 3.156, 18.819], [5.239, 4.503, 20.455], [7.021, 0.896, 23.01], [10.589, 5.935, 20.862], [0.586, 2.46, 16.478], [8.775, 3.48, 24.11], [5.439, 9.886, 20.433], [7.139, 0.698, 20.828], [7.001, 1.992, 19.102], [10.523, 0.893, 23.008], [5.273, 4.731, 22.524], [5.251, 3.195, 18.767], [1.429, 6.159, 13.264], [2.106, 6.021, 15.425], [10.58, 2.028, 18.494], [4.918, 8.223, 19.574], [4.63, 7.586, 12.342], [3.842, 1.508, 15.013], [6.819, 2.146, 17.067], [9.929, 8.473, 17.741], [8.877, 9.181, 13.346], [7.328, 0.236, 12.691], [8.507, 9.856, 15.764], [10.336, 8.638, 20.497], [2.064, 8.273, 19.443], [9.914, 7.052, 12.813], [6.328, 5.162, 14.238], [5.31, 5.789, 18.859], [4.554, 6.518, 14.549], [2.086, 3.305, 18.57], [7.328, 8.365, 17.67], [7.348, 1.249, 15.012], [5.524, 3.613, 16.83], [8.996, 2.471, 14.229]]}, "notes_on_the_results": {"known_limit": "Where our DFT code holds a lanthanide's 4f shell in the core, it uses pslibrary's PAW files with an added f projector. That projector was set by agreement with VASP, so a repeat in VASP isn't wholly independent. "}, "run_times": ["melt and quench of 2 cells with the learned potential PET-MAD, 64 runs (166 atoms): 3,091 to 5,809 s each on 4 vCPUs (AMD EPYC, Intel Xeon).", "r²SCAN relaxation in our DFT code, 128 runs (166 atoms): 147 to 1,119 s each on 16 vCPUs (AMD EPYC, Intel Xeon).", "HSE06 single point in our DFT code, 4 runs (166 atoms): 480 to 665 s each on 16 vCPUs (AMD EPYC)."]}